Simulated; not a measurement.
{"material": "AgIn₂ with Pb on 3 of 16 In sites", "family": "alloyed compounds of solder joints and wire bonds", "design": {"compound": "AgIn2", "pad_additive": "none", "pad_percent": 50, "solder_additive": "Pb", "solder_percent": 20}, "formula": "Ag8In13Pb3", "started_from": "a measured structure of the plain compound (Havinga et al., Journal of the Less Common Metals, 1972; Crystallography Open Database 1509415)", "space_group_of_that_start": "I4/mcm", "method": "r²SCAN, at 0 K, with the cell and atoms relaxed and without spin–orbit coupling", "check_against_measurements": {"summary": "For plain compounds the change of volume passed its check against diffraction, where differences between two missed by 1.6 percentage points (root mean square, 106 crystals), or 2.1 for those of Fe and Co (19). So did an additive's effect on it in alloys without Fe or Co, missing by 0.8 in 10 series. The heat was compared with calorimetry on 52 crystals, and on 11 additions, whose effects it missed by 3.7 kJ for each mole of atoms, against a bar of 2.5, and the energy above rivals is unchecked.", "properties": {"change of volume": {"bar": "missed, with an error in an additive's effect of 1.01 percentage points in alloys with Fe or Co, the only ones that missed, against a bar of 1 and 1.7 for predicting no change", "least_change_taken_as_resolved": "2.2 percentage points"}, "heat of reaction": {"bar": "missed, with an error in a change of 11 kJ for each mole of atoms, against a bar of 8 and 27 for predicting no change", "least_change_taken_as_resolved": "11.1 kJ/mol of atoms"}}}, "warnings": "The compound is in the lowest of the ordered structures that were tried, which isn't always the one that is known, and it may form only when hot or under pressure. Most measured compounds of Cu, Ni, Fe and Co give out more heat than is calculated, so a positive heat needn't mean that one doesn't form. The rivals are the elements and a list of binary compounds, calculated in the same way, with no solid solutions or ternary compounds. Phonons aren't tested.", "volume_change_on_forming_from_the_solid_elements_percent": -3.18, "heat_of_formation_kJ_per_mole_of_atoms": -2.15, "energy_above_its_rivals_kJ_per_mole_of_atoms": 1.68, "rivals_lowest_mixture_by_shares_of_the_atoms": {"Pb": 0.125, "Ag9In4": 0.116, "AgIn2": 0.759}, "largest_move_of_an_atom_on_relaxing_angstrom": 0.17, "largest_strain_of_the_cells_shape_percent": 0.2, "passes_the_test_of_stability": true, "test_of_stability": "On relaxing, no atom moves by over 0.6 Å and the cell's shape strains by at most 12%. The crystal also lies at most 5 kJ for each mole of atoms above its rivals, or, if the compound without additives already lies above its own rivals, at most 5 kJ more than that.", "volume_cubic_angstrom_per_atom": 23.128, "density_g_per_cm3": 8.907, "structure_before_relaxing": {"cell_angstrom": [[9.0133, 0.0, 0.0], [-3.6066, 8.2603, 0.0], [-3.6066, -3.5389, 7.4638]], "symbols": ["Ag", "Ag", "In", "In", "In", "In", "Ag", "Ag", "In", "In", "In", "In", "Ag", "Ag", "In", "In", "In", "In", "Ag", "Ag", "Pb", "Pb", "In", "Pb"], "fractional_positions": [[0.5, 0.625, 0.125], [0.5, 0.375, 0.875], [0.6563, 0.5, 0.6563], [0.8437, 0.75, 0.0937], [0.8437, 0.8437, 0.5], [0.6563, 0.4063, 0.25], [0.5, 0.125, 0.625], [0.5, 0.875, 0.375], [0.6563, 0.0, 0.1563], [0.8437, 0.25, 0.5937], [0.8437, 0.3437, 0.0], [0.6563, 0.9063, 0.75], [0.0, 0.375, 0.375], [0.0, 0.125, 0.125], [0.1563, 0.25, 0.9063], [0.3437, 0.5, 0.3437], [0.3437, 0.5937, 0.75], [0.1563, 0.1563, 0.5], [0.0, 0.875, 0.875], [0.0, 0.625, 0.625], [0.1563, 0.75, 0.4063], [0.3437, -0.0, 0.8437], [0.3437, 0.0937, 0.25], [0.1563, 0.6563, -0.0]]}, "structure_after_relaxing": {"cell_angstrom": [[9.0174, 0.0048, -0.0171], [-3.6039, 8.2542, 0.0132], [-3.6243, -3.5334, 7.4598]], "symbols": ["Ag", "Ag", "In", "In", "In", "In", "Ag", "Ag", "In", "In", "In", "In", "Ag", "Ag", "In", "In", "In", "In", "Ag", "Ag", "Pb", "Pb", "In", "Pb"], "fractional_positions": [[0.50732, 0.62365, 0.1315], [0.50377, 0.38273, 0.87296], [0.64739, 0.50358, 0.64968], [0.83351, 0.75324, 0.08189], [0.8513, 0.84762, 0.50161], [0.65028, 0.39771, 0.24446], [0.51513, 0.14116, 0.62376], [0.51763, 0.88309, 0.38456], [0.66941, -0.00213, 0.16815], [0.85444, 0.25021, 0.6007], [0.83087, 0.33032, 0.00288], [0.65066, 0.90735, 0.75042], [-0.00022, 0.36897, 0.37848], [0.00828, 0.13022, 0.12845], [0.16125, 0.25327, 0.90998], [0.34439, 0.50273, 0.34341], [0.33988, 0.5941, 0.7487], [0.16247, 0.1577, 0.50274], [-0.01449, 0.87468, 0.86656], [-0.02389, 0.60956, 0.61327], [0.15199, 0.75157, 0.40036], [0.34637, -0.00338, 0.84803], [0.34456, 0.09229, 0.24753], [0.14766, 0.64972, -8e-05]]}, "additives_sites": "One ordered arrangement, the lowest that the learned potential PET-MAD found on relaxing candidates. It also gave the starting volume.", "unused_percentage": "Where the design's additive is \"none\", nothing is added, and the percentage beside it has no effect.", "run_times": ["search of arrangements with the learned potential PET-MAD (24 atoms): 99 s on 16 vCPUs (AMD EPYC).", "r²SCAN relaxation of the cell (24 atoms): 474 s on 16 vCPUs (AMD EPYC).", "r²SCAN relaxation of the cell (24 atoms): 691 s on 60 vCPUs (AMD EPYC).", "r²SCAN bands in the DFT code (24 atoms): 147 s on 60 vCPUs (AMD EPYC)."]}